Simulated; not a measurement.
{"pair": "O–Au", "atomic_numbers": [8, 79], "series": ["Short-range repulsion between O and another atom", "Short-range repulsion between Au and another atom"], "about": "The energy of two neutral atoms as they're pushed together, over that of the separate atoms in the same method. It sets how an ion scatters and slows in plasma etching, sputtering and implantation. Each value is that of the lowest electronic state found with the nuclei at rest. A real collision can be too fast to stay in that state, and can eject electrons, and in a solid the neighbours change the last few eV.", "method": "All-electron calculations in PySCF, spin-unrestricted, with scalar relativity (spin-free X2C), Gaussian nuclei, density fitting and no spin–orbit coupling. The basis is Dyall's uncontracted all-electron triple-zeta one, to which we added even-tempered diffuse functions, and d and f functions in its gaps. It has no counterpoise correction. Of the functionals, r²SCAN is the main one, and only ωB97M-V has a term for dispersion.", "search": "At each distance r²SCAN searched the spins and the numbers of filled σ, π, δ and φ orbitals, in the like double-zeta basis, with real orbitals and the symmetry C2v. It moved one electron at a time, tried the neighbouring distances' configurations and orbitals, and tried opposite spins on the two atoms. The other methods ranked up to twelve of its configurations within 2 eV of its lowest, in that basis. Its own lowest few and each of theirs were then run in the triple-zeta basis, where each method gives its lowest. They all start from r²SCAN's orbitals, so they can miss a state that it puts higher or lacks, as where Hartree–Fock would part the two spins further, or slide into another of the same symmetry. No solution's stability was tested, so one may be a saddle point, and too high. For each free atom, up to eight within 2 eV were run in every method. A d-block atom was also run from every high-spin filling of its s and d orbitals, and of their hybrids. Under about 100 eV, Hartree–Fock then made a like search of its own for the pair, and gives the lower of its two results. MP2 and CCSD(T) weren't run on that search's states.", "correlated_methods": "CCSD(T) is unrestricted MP2 in the triple-zeta basis, plus the difference between CCSD(T) and MP2 in the double-zeta one, without its highest empty orbitals. For the pair it's the lowest over the configurations that are lowest in r²SCAN, ωB97M-V or MP2. A run with an amplitude over 0.6 has broken down, and isn't counted, for the pair or for an atom. CCSD(T) also needs the same Hartree–Fock determinant in both bases. So under 100 eV it isn't given where a jump in the difference between their MP2 correlation energies suggests otherwise, as at about 0.2% of points. MP2 and CCSD(T) correlate the outer 17 of the 87 electrons, and are given only at distances where a gap still lies between those and the rest. In MP2 tests of four heavy pairs that freeze shallow shells, that raised the repulsion by up to 4% at 20 to 110 eV, and by up to 16% at a few eV.", "formulas": "ZBL, Kr–C and Molière aren't calculations of this pair. They're the general screened Coulomb formulas that simulators of sputtering and implantation use, with the last two on Firsov's screening length, as in SDTrimSP's manual (Mutzke et al., report IPP 2019-02).", "numerical_checks": "A sample of 89 pairs was searched again, about twice as widely. Atoms with open d shells are the hardest to search, and there is one such atom in 39 of those pairs, and two in 14. Of the sample's 1845 distances, the second search was over 0.05 eV lower at 5 (at worst by 0.08 eV, for Mg–La at 2.2 Å, or 4% of its energy of 2.11 eV), and the first at 4 (at worst by 0.12 eV, for Br–Zr at 2 Å, or 7.1% of its energy of -1.67 eV). At 24 test geometries of 12 pairs, a much finer grid, exact integrals on the same density, and dropping fewer nearly dependent functions each moved r²SCAN's repulsion by at most 0.004 eV, and at most 0.7%.", "lab_check": "This sort of pair hasn't been checked against measurements, which we have only for pairs of noble gases. Pairs of noble gases missed our check against 26 curves of 14 pairs, which were fitted to the scattering of fast beams between 1954 and 1974, and mostly come from one review (Leonas, Sov. Phys. Usp. 15, 266 (1973)). At the middles of those curves, from 0.4 to 78 eV, r²SCAN's closest approach is off by a mean 5.4% (the mark was 5%, the signed mean is +3.7% and the worst 13%), CCSD(T)'s by 5.4% and the ZBL formula's by 9.7%. In its changes between pairs, of a mean 0.61 Å, r²SCAN is off by 21% (the mark was a third), with the right sign in 219 of the 222 over 0.1 Å.", "free_atoms_in_r²SCAN": {"O": {"spin": 2, "highest_filled_level_eV": -7.9}, "Au": {"spin": 1, "highest_filled_level_eV": -6.33}}, "energies_eV": [{"distance_Å": 0.2, "r²SCAN": 9867.1, "LDA": 9857.9, "PBE0": 9865.1, "ωB97M-V": 9866.7, "Hartree–Fock": 9864.5, "MP2": 9863.3, "CCSD(T)": 9863.8, "ZBL": 10983.1, "Kr–C": 10238.5, "Molière": 10007.3}, {"distance_Å": 0.25, "r²SCAN": 6104.3, "LDA": 6095.0, "PBE0": 6103.5, "ωB97M-V": 6105.5, "Hartree–Fock": 6106.9, "MP2": 6105.9, "CCSD(T)": 6106.2, "ZBL": 6742.4, "Kr–C": 6284.5, "Molière": 6314.9}, {"distance_Å": 0.3, "r²SCAN": 3949.8, "LDA": 3942.2, "PBE0": 3949.3, "ωB97M-V": 3950.7, "Hartree–Fock": 3952.6, "MP2": 3951.4, "CCSD(T)": 3951.8, "ZBL": 4383.2, "Kr–C": 4084.3, "Molière": 4258.1}, {"distance_Å": 0.35, "r²SCAN": 2643.9, "LDA": 2637.6, "PBE0": 2643.4, "ωB97M-V": 2644.4, "Hartree–Fock": 2645.3, "MP2": 2644.1, "CCSD(T)": 2644.6, "ZBL": 2973.4, "Kr–C": 2764.9, "Molière": 3004.2}, {"distance_Å": 0.4, "r²SCAN": 1838.8, "LDA": 1833.1, "PBE0": 1838.4, "ωB97M-V": 1839.3, "Hartree–Fock": 1840.2, "MP2": 1839.2, "CCSD(T)": 1839.6, "ZBL": 2085.3, "Kr–C": 1931.0, "Molière": 2187.8}, {"distance_Å": 0.45, "r²SCAN": 1318.6, "LDA": 1313.3, "PBE0": 1318.3, "ωB97M-V": 1319.2, "Hartree–Fock": 1320.3, "MP2": 1319.5, "CCSD(T)": 1319.9, "ZBL": 1502.2, "Kr–C": 1382.9, "Molière": 1630.0}, {"distance_Å": 0.5, "r²SCAN": 962.6, "LDA": 957.7, "PBE0": 962.4, "ωB97M-V": 963.1, "Hartree–Fock": 964.7, "MP2": 964.0, "CCSD(T)": 964.2, "ZBL": 1106.1, "Kr–C": 1011.3, "Molière": 1235.0}, {"distance_Å": 0.6, "r²SCAN": 524.9, "LDA": 520.8, "PBE0": 524.6, "ωB97M-V": 525.3, "Hartree–Fock": 526.5, "MP2": 526.0, "CCSD(T)": 526.2, "ZBL": 631.5, "Kr–C": 568.6, "Molière": 734.5}, {"distance_Å": 0.7, "r²SCAN": 295.1, "LDA": 291.7, "PBE0": 294.9, "ωB97M-V": 295.3, "Hartree–Fock": 296.6, "MP2": 295.6, "CCSD(T)": 295.9, "ZBL": 379.9, "Kr–C": 336.8, "Molière": 451.3}, {"distance_Å": 0.8, "r²SCAN": 171.6, "LDA": 168.6, "PBE0": 171.5, "ωB97M-V": 171.8, "Hartree–Fock": 173.8, "MP2": 171.9, "CCSD(T)": 172.4, "ZBL": 237.5, "Kr–C": 207.4, "Molière": 283.5}, {"distance_Å": 0.9, "r²SCAN": 101.8, "LDA": 99.08, "PBE0": 101.9, "ωB97M-V": 102.1, "Hartree–Fock": 104.9, "MP2": 102.1, "CCSD(T)": 102.7, "ZBL": 153.0, "Kr–C": 131.6, "Molière": 181.1}, {"distance_Å": 1.0, "r²SCAN": 60.29, "LDA": 57.81, "PBE0": 60.5, "ωB97M-V": 60.75, "Hartree–Fock": 63.95, "MP2": 60.51, "CCSD(T)": 61.26, "ZBL": 101.0, "Kr–C": 85.3, "Molière": 117.1}, {"distance_Å": 1.1, "r²SCAN": 34.76, "LDA": 32.54, "PBE0": 35.09, "ωB97M-V": 35.35, "Hartree–Fock": 38.75, "MP2": 34.98, "CCSD(T)": 35.77, "ZBL": 68.1, "Kr–C": 56.25, "Molière": 76.51}, {"distance_Å": 1.2, "r²SCAN": 18.97, "LDA": 16.98, "PBE0": 19.4, "ωB97M-V": 19.65, "Hartree–Fock": 23.13, "MP2": 19.18, "CCSD(T)": 19.97, "ZBL": 46.75, "Kr–C": 37.58, "Molière": 50.4}, {"distance_Å": 1.3, "r²SCAN": 9.328, "LDA": 7.538, "PBE0": 9.834, "ωB97M-V": 10.07, "Hartree–Fock": 13.55, "MP2": 9.559, "CCSD(T)": 10.3, "ZBL": 32.63, "Kr–C": 25.36, "Molière": 33.44}, {"distance_Å": 1.4, "r²SCAN": 3.596, "LDA": 1.973, "PBE0": 4.154, "ωB97M-V": 4.374, "Hartree–Fock": 7.775, "MP2": 3.939, "CCSD(T)": 4.522, "ZBL": 23.11, "Kr–C": 17.26, "Molière": 22.31}, {"distance_Å": 1.5, "r²SCAN": 0.321, "LDA": -1.161, "PBE0": 0.905, "ωB97M-V": 1.102, "Hartree–Fock": 4.317, "MP2": 0.894, "CCSD(T)": 1.206, "ZBL": 16.6, "Kr–C": 11.82, "Molière": 14.97}, {"distance_Å": 1.6, "r²SCAN": -1.437, "LDA": -2.796, "PBE0": -0.854, "ωB97M-V": -0.686, "Hartree–Fock": 2.247, "MP2": -0.681, "CCSD(T)": -0.604, "ZBL": 12.08, "Kr–C": 8.145, "Molière": 10.08}, {"distance_Å": 1.8, "r²SCAN": -2.588, "LDA": -3.732, "PBE0": -2.07, "ωB97M-V": -1.987, "Hartree–Fock": 0.396, "MP2": -1.802, "CCSD(T)": -1.911, "ZBL": 6.618, "Kr–C": 3.916, "Molière": 4.63}], "closest_approach": {"about": "The turning point of a head-on collision with that energy in the centre-of-mass frame, by interpolating each method's energies.", "values": [{"energy_eV": 1, "distance_Å": {"r²SCAN": 1.474, "LDA": 1.425, "PBE0": 1.496, "ωB97M-V": 1.504, "Hartree–Fock": 1.702, "MP2": 1.495, "CCSD(T)": 1.509, "ZBL": 2.519, "Kr–C": 2.182, "Molière": 2.203}, "formulas'_errors_in_%_of_r²SCAN's_distance": {"ZBL": 70.9, "Kr–C": 48.1, "Molière": 49.5}, "of_the_methods_but_Hartree–Fock": {"spread_in_%_of_r²SCAN's_distance": 5.7, "against_ZBL": "all stop the atoms closer together"}}, {"energy_eV": 3, "distance_Å": {"r²SCAN": 1.414, "LDA": 1.377, "PBE0": 1.429, "ωB97M-V": 1.435, "Hartree–Fock": 1.558, "MP2": 1.425, "CCSD(T)": 1.439, "ZBL": 2.085, "Kr–C": 1.874, "Molière": 1.913}, "formulas'_errors_in_%_of_r²SCAN's_distance": {"ZBL": 47.4, "Kr–C": 32.5, "Molière": 35.2}, "of_the_methods_but_Hartree–Fock": {"spread_in_%_of_r²SCAN's_distance": 4.4, "against_ZBL": "all stop the atoms closer together"}}, {"energy_eV": 10, "distance_Å": {"r²SCAN": 1.291, "LDA": 1.268, "PBE0": 1.298, "ωB97M-V": 1.301, "Hartree–Fock": 1.355, "MP2": 1.294, "CCSD(T)": 1.304, "ZBL": 1.661, "Kr–C": 1.545, "Molière": 1.602}, "formulas'_errors_in_%_of_r²SCAN's_distance": {"ZBL": 28.7, "Kr–C": 19.7, "Molière": 24.1}, "of_the_methods_but_Hartree–Fock": {"spread_in_%_of_r²SCAN's_distance": 2.8, "against_ZBL": "all stop the atoms closer together"}}, {"energy_eV": 30, "distance_Å": {"r²SCAN": 1.125, "LDA": 1.113, "PBE0": 1.127, "ωB97M-V": 1.129, "Hartree–Fock": 1.15, "MP2": 1.127, "CCSD(T)": 1.131, "ZBL": 1.324, "Kr–C": 1.257, "Molière": 1.327}, "formulas'_errors_in_%_of_r²SCAN's_distance": {"ZBL": 17.6, "Kr–C": 11.7, "Molière": 17.9}, "of_the_methods_but_Hartree–Fock": {"spread_in_%_of_r²SCAN's_distance": 1.6, "against_ZBL": "all stop the atoms closer together"}}, {"energy_eV": 100, "distance_Å": {"r²SCAN": 0.903, "LDA": 0.898, "PBE0": 0.904, "ωB97M-V": 0.904, "Hartree–Fock": 0.91, "MP2": 0.904, "CCSD(T)": 0.905, "ZBL": 1.003, "Kr–C": 0.963, "Molière": 1.037}, "formulas'_errors_in_%_of_r²SCAN's_distance": {"ZBL": 11.0, "Kr–C": 6.6, "Molière": 14.8}, "of_the_methods_but_Hartree–Fock": {"spread_in_%_of_r²SCAN's_distance": 0.8, "against_ZBL": "all stop the atoms closer together"}}, {"energy_eV": 300, "distance_Å": {"r²SCAN": 0.697, "LDA": 0.695, "PBE0": 0.697, "ωB97M-V": 0.697, "Hartree–Fock": 0.698, "MP2": 0.697, "CCSD(T)": 0.698, "ZBL": 0.749, "Kr–C": 0.723, "Molière": 0.788}, "formulas'_errors_in_%_of_r²SCAN's_distance": {"ZBL": 7.5, "Kr–C": 3.8, "Molière": 13.0}, "of_the_methods_but_Hartree–Fock": {"spread_in_%_of_r²SCAN's_distance": 0.4, "against_ZBL": "all stop the atoms closer together"}}, {"energy_eV": 1000, "distance_Å": {"r²SCAN": 0.4939, "LDA": 0.4931, "PBE0": 0.4939, "ωB97M-V": 0.494, "Hartree–Fock": 0.4942, "MP2": 0.4941, "CCSD(T)": 0.4942, "ZBL": 0.517, "Kr–C": 0.502, "Molière": 0.54}, "formulas'_errors_in_%_of_r²SCAN's_distance": {"ZBL": 4.7, "Kr–C": 1.6, "Molière": 9.3}, "of_the_methods_but_Hartree–Fock": {"spread_in_%_of_r²SCAN's_distance": 0.2, "against_ZBL": "all stop the atoms closer together"}}, {"energy_eV": 3000, "distance_Å": {"r²SCAN": 0.3337, "LDA": 0.3335, "PBE0": 0.3337, "ωB97M-V": 0.3338, "Hartree–Fock": 0.3338, "MP2": 0.3338, "CCSD(T)": 0.3338, "ZBL": 0.3488, "Kr–C": 0.3392, "Molière": 0.3502}, "formulas'_errors_in_%_of_r²SCAN's_distance": {"ZBL": 4.5, "Kr–C": 1.6, "Molière": 4.9}, "of_the_methods_but_Hartree–Fock": {"spread_in_%_of_r²SCAN's_distance": 0.1, "against_ZBL": "all stop the atoms closer together"}}]}, "momentum_transfer_cross_section": {"about": "The classical scattering integral of 1 − cos θ over the impact area, at that energy in the centre-of-mass frame, by our own quadrature. A calculated curve counts only where it's positive, so the pair's attraction is left out. The nuclear stopping is the energy that the moving atom loses to one at rest, integrated over the impact area, and so is that area times half its loss in a head-on collision. It's for the elements' mean masses, and leaves out electronic stopping.", "values": [{"energy_eV": 100, "area_Å²": {"r²SCAN": 2.99, "LDA": 2.95, "PBE0": 2.99, "ωB97M-V": 3.0, "Hartree–Fock": 3.04, "MP2": 2.99, "CCSD(T)": 3.01, "ZBL": 3.75, "Kr–C": 3.45, "Molière": 3.94}, "formulas'_errors_in_%_of_r²SCAN's_area": {"ZBL": 25.3, "Kr–C": 15.2, "Molière": 31.8}, "nuclear_stopping": {"O on Au": {"energy_in_the_laboratory_eV": 108, "eV_Å²": {"r²SCAN": 45.0, "ZBL": 56.3}}, "Au on O": {"energy_in_the_laboratory_eV": 1331, "eV_Å²": {"r²SCAN": 554.0, "ZBL": 694.0}}}}, {"energy_eV": 300, "area_Å²": {"r²SCAN": 1.85, "LDA": 1.83, "PBE0": 1.85, "ωB97M-V": 1.85, "Hartree–Fock": 1.85, "MP2": 1.85, "CCSD(T)": 1.85, "ZBL": 2.16, "Kr–C": 2.01, "Molière": 2.37}, "formulas'_errors_in_%_of_r²SCAN's_area": {"ZBL": 17.1, "Kr–C": 8.9, "Molière": 28.5}, "nuclear_stopping": {"O on Au": {"energy_in_the_laboratory_eV": 324, "eV_Å²": {"r²SCAN": 83.3, "ZBL": 97.5}}, "Au on O": {"energy_in_the_laboratory_eV": 3993, "eV_Å²": {"r²SCAN": 1020.0, "ZBL": 1200.0}}}}, {"energy_eV": 1000, "area_Å²": {"r²SCAN": 0.972, "LDA": 0.969, "PBE0": 0.971, "ωB97M-V": 0.972, "Hartree–Fock": 0.971, "MP2": 0.973, "CCSD(T)": 0.973, "ZBL": 1.08, "Kr–C": 1.01, "Molière": 1.19}, "formulas'_errors_in_%_of_r²SCAN's_area": {"ZBL": 10.9, "Kr–C": 4.1, "Molière": 22.7}, "nuclear_stopping": {"O on Au": {"energy_in_the_laboratory_eV": 1081, "eV_Å²": {"r²SCAN": 146.0, "ZBL": 162.0}}, "Au on O": {"energy_in_the_laboratory_eV": 13311, "eV_Å²": {"r²SCAN": 1800.0, "ZBL": 1990.0}}}}, {"energy_eV": 3000, "area_Å²": {"r²SCAN": 0.473, "LDA": 0.472, "PBE0": 0.473, "ωB97M-V": 0.473, "Hartree–Fock": 0.473, "MP2": 0.473, "CCSD(T)": 0.473, "ZBL": 0.516, "Kr–C": 0.488, "Molière": 0.544}, "formulas'_errors_in_%_of_r²SCAN's_area": {"ZBL": 9.1, "Kr–C": 3.1, "Molière": 15.0}, "nuclear_stopping": {"O on Au": {"energy_in_the_laboratory_eV": 3244, "eV_Å²": {"r²SCAN": 213.0, "ZBL": 233.0}}, "Au on O": {"energy_in_the_laboratory_eV": 39934, "eV_Å²": {"r²SCAN": 2620.0, "ZBL": 2860.0}}}}]}, "electronic_states": {"about": "In r²SCAN. The screening is the energy as a share of the bare nuclei's repulsion. The spin is the excess of electrons with one spin over those with the other, or 2S. Where S² is well over S(S + 1), the determinant mixes several spin states, and its spin needn't be the true ground state's. Other methods' spins are given where their lowest configuration's differs. A dipole is positive if the second atom's end is. The next configuration's energy is over the lowest's, and is given only where one that was run lies within 1 eV. It has to differ in its numbers of σ, π, δ or φ electrons, or of doubly filled orbitals.", "values": [{"distance_Å": 0.2, "screening": 0.217, "electrons": "31 σ, 36 π, 16 δ, 4 φ", "spin": 1, "S²": 0.75, "highest_filled_level_eV": -3.74, "dipole_D": 0.01, "starts_tried": 4}, {"distance_Å": 0.25, "screening": 0.168, "electrons": "31 σ, 36 π, 16 δ, 4 φ", "spin": 1, "S²": 0.76, "highest_filled_level_eV": -3.51, "dipole_D": 1.05, "starts_tried": 5}, {"distance_Å": 0.3, "screening": 0.13, "electrons": "31 σ, 36 π, 16 δ, 4 φ", "spin": 1, "S²": 0.76, "highest_filled_level_eV": -6.03, "dipole_D": 1.31, "starts_tried": 6}, {"distance_Å": 0.35, "screening": 0.102, "electrons": "31 σ, 36 π, 16 δ, 4 φ", "spin": 1, "S²": 0.76, "highest_filled_level_eV": -6.54, "dipole_D": 1.13, "starts_tried": 6}, {"distance_Å": 0.4, "screening": 0.0808, "electrons": "31 σ, 36 π, 16 δ, 4 φ", "spin": 1, "S²": 0.76, "highest_filled_level_eV": -6.31, "dipole_D": 0.72, "next_configuration_eV": 0.84, "starts_tried": 6}, {"distance_Å": 0.45, "screening": 0.0652, "electrons": "31 σ, 36 π, 16 δ, 4 φ", "spin": 1, "S²": 0.76, "highest_filled_level_eV": -5.99, "dipole_D": 0.26, "next_configuration_eV": 0.32, "starts_tried": 6}, {"distance_Å": 0.5, "screening": 0.0529, "electrons": "32 σ, 35 π, 16 δ, 4 φ", "spin": 1, "S²": 0.76, "highest_filled_level_eV": -5.66, "dipole_D": -2.97, "next_configuration_eV": 0.95, "starts_tried": 9}, {"distance_Å": 0.6, "screening": 0.0346, "electrons": "32 σ, 35 π, 16 δ, 4 φ", "spin": 1, "S²": 0.76, "highest_filled_level_eV": -5.02, "dipole_D": -2.03, "starts_tried": 9}, {"distance_Å": 0.7, "screening": 0.0227, "electrons": "32 σ, 35 π, 16 δ, 4 φ", "spin": 1, "S²": 0.76, "highest_filled_level_eV": -4.81, "dipole_D": -2.09, "starts_tried": 8}, {"distance_Å": 0.8, "screening": 0.0151, "electrons": "32 σ, 35 π, 16 δ, 4 φ", "spin": 1, "S²": 0.75, "highest_filled_level_eV": -4.64, "dipole_D": -2.38, "starts_tried": 8}, {"distance_Å": 0.9, "screening": 0.0101, "electrons": "32 σ, 35 π, 16 δ, 4 φ", "spin": 1, "S²": 0.75, "highest_filled_level_eV": -4.44, "dipole_D": -2.38, "starts_tried": 6}, {"distance_Å": 1.0, "screening": 0.00662, "electrons": "32 σ, 35 π, 16 δ, 4 φ", "spin": 1, "S²": 0.75, "highest_filled_level_eV": -4.36, "dipole_D": -1.92, "starts_tried": 6}, {"distance_Å": 1.1, "screening": 0.0042, "electrons": "32 σ, 35 π, 16 δ, 4 φ", "spin": 1, "S²": 0.76, "highest_filled_level_eV": -4.51, "dipole_D": -1.13, "starts_tried": 6}, {"distance_Å": 1.2, "screening": 0.0025, "electrons": "32 σ, 35 π, 16 δ, 4 φ", "spin": 1, "S²": 0.76, "highest_filled_level_eV": -4.84, "dipole_D": -0.22, "starts_tried": 6}, {"distance_Å": 1.3, "screening": 0.00133, "electrons": "32 σ, 35 π, 16 δ, 4 φ", "spin": 1, "S²": 0.76, "highest_filled_level_eV": -5.22, "dipole_D": 0.62, "starts_tried": 9}, {"distance_Å": 1.4, "screening": 0.000553, "electrons": "32 σ, 35 π, 16 δ, 4 φ", "spin": 1, "S²": 0.76, "highest_filled_level_eV": -5.57, "dipole_D": 1.35, "starts_tried": 9}, {"distance_Å": 1.5, "screening": 5.3e-05, "electrons": "32 σ, 35 π, 16 δ, 4 φ", "spin": 1, "S²": 0.76, "highest_filled_level_eV": -5.84, "dipole_D": 1.93, "starts_tried": 9}, {"distance_Å": 1.6, "screening": -0.000253, "electrons": "32 σ, 35 π, 16 δ, 4 φ", "spin": 1, "S²": 0.76, "highest_filled_level_eV": -6.05, "dipole_D": 2.37, "starts_tried": 13}, {"distance_Å": 1.8, "screening": -0.000512, "electrons": "32 σ, 35 π, 16 δ, 4 φ", "spin": 1, "S²": 0.76, "highest_filled_level_eV": -6.29, "dipole_D": 2.93, "starts_tried": 14}]}, "convergence_with_the_basis": [{"distance_Å": 0.35, "r²SCAN_eV": {"double_zeta": 2663.6, "triple_zeta": 2643.9, "quadruple_zeta": 2641.8}, "triple_over_quadruple_in_%": 0.1}, {"distance_Å": 0.7, "r²SCAN_eV": {"double_zeta": 301.6, "triple_zeta": 295.1, "quadruple_zeta": 293.9}, "triple_over_quadruple_in_%": 0.4}, {"distance_Å": 1.1, "r²SCAN_eV": {"double_zeta": 35.82, "triple_zeta": 34.76, "quadruple_zeta": 34.61}, "triple_over_quadruple_in_%": 0.4}, {"distance_Å": 1.4, "r²SCAN_eV": {"double_zeta": 3.904, "triple_zeta": 3.596, "quadruple_zeta": 3.577}, "triple_over_quadruple_in_%": 0.5}], "against_VASP": {"about": "How close VASP's PAW files can come. These are other runs than those above: r²SCAN without spin and with Fermi smearing of 0.3 eV, for the pair and its atoms, so that both codes treat spin and occupations alike. The values are free energies. VASP had its PBE-made files, a cubic box of 11 Å and the stated cutoff. Its error is against PySCF with all electrons, and includes those of its frozen cores, its overlapping spheres, its cutoff and its box, and that of PySCF's basis. The box's reached 3.5% in tests with Cs, at 3 eV. VASP's error is given as a percentage only where the all-electron repulsion is over 3 eV. A null is a run that didn't converge or finish, as VASP's may not where its spheres overlap far.", "values": [{"distance_Å": 0.8, "all_electrons_eV": 169.6, "VASP_eV": {"O and Au at 400 eV": 150.1, "O_h_GW and Au_sv_GW at 900 eV": 185.1}, "error_in_%": {"O and Au at 400 eV": -11.5, "O_h_GW and Au_sv_GW at 900 eV": 9.1}}, {"distance_Å": 0.9, "all_electrons_eV": 99.86, "VASP_eV": {"O and Au at 400 eV": 93.34, "O_h_GW and Au_sv_GW at 900 eV": 108.4}, "error_in_%": {"O and Au at 400 eV": -6.5, "O_h_GW and Au_sv_GW at 900 eV": 8.6}}, {"distance_Å": 1.0, "all_electrons_eV": 58.34, "VASP_eV": {"O and Au at 400 eV": 56.91, "O_h_GW and Au_sv_GW at 900 eV": 63.89}, "error_in_%": {"O and Au at 400 eV": -2.4, "O_h_GW and Au_sv_GW at 900 eV": 9.5}}, {"distance_Å": 1.1, "all_electrons_eV": 32.84, "VASP_eV": {"O and Au at 400 eV": 33.08, "O_h_GW and Au_sv_GW at 900 eV": 36.11}, "error_in_%": {"O and Au at 400 eV": 0.7, "O_h_GW and Au_sv_GW at 900 eV": 9.9}}, {"distance_Å": 1.2, "all_electrons_eV": 17.08, "VASP_eV": {"O and Au at 400 eV": 17.69, "O_h_GW and Au_sv_GW at 900 eV": 18.6}, "error_in_%": {"O and Au at 400 eV": 3.6, "O_h_GW and Au_sv_GW at 900 eV": 8.9}}, {"distance_Å": 1.3, "all_electrons_eV": 7.467, "VASP_eV": {"O and Au at 400 eV": 8.027, "O_h_GW and Au_sv_GW at 900 eV": 8.086}, "error_in_%": {"O and Au at 400 eV": 7.5, "O_h_GW and Au_sv_GW at 900 eV": 8.3}}, {"distance_Å": 1.4, "all_electrons_eV": 1.762, "VASP_eV": {"O and Au at 400 eV": 2.176, "O_h_GW and Au_sv_GW at 900 eV": 2.056}}, {"distance_Å": 1.5, "all_electrons_eV": -1.479, "VASP_eV": {"O and Au at 400 eV": -1.196, "O_h_GW and Au_sv_GW at 900 eV": -1.299}}, {"distance_Å": 1.6, "all_electrons_eV": -3.194, "VASP_eV": {"O and Au at 400 eV": -3.002, "O_h_GW and Au_sv_GW at 900 eV": -3.066}}, {"distance_Å": 1.8, "all_electrons_eV": -4.223, "VASP_eV": {"O and Au at 400 eV": -4.125, "O_h_GW and Au_sv_GW at 900 eV": -4.145}}, {"distance_Å": 2.0, "all_electrons_eV": -3.905, "VASP_eV": {"O and Au at 400 eV": -3.853, "O_h_GW and Au_sv_GW at 900 eV": -3.853}}]}, "run_times": ["a free atom's levels in PySCF, in r²SCAN and then Hartree–Fock, to choose its frozen core, 2 runs (1 atoms): 2 to 28 s each on 16 vCPUs (AMD EPYC).", "all-electron runs of a free atom in PySCF: a search of its configurations in r²SCAN, and then LDA, PBE0, ωB97M-V, Hartree–Fock, MP2 and CCSD(T), 2 runs (1 atoms): 7 to 216 s each on 16 vCPUs (AMD EPYC).", "all-electron runs of the pair at each distance in PySCF: a search of its configurations in r²SCAN, and then LDA, PBE0, ωB97M-V, Hartree–Fock, MP2 and CCSD(T) (2 atoms): 1,131 s on 32 vCPUs (AMD EPYC).", "a search of the pair's configurations, in all-electron Hartree–Fock in PySCF (2 atoms): 778 s on 16 vCPUs (AMD EPYC).", "all-electron runs of a free atom in PySCF, from each high-spin filling of its s and d orbitals: r²SCAN, LDA, PBE0, ωB97M-V, Hartree–Fock, MP2 and CCSD(T) (1 atoms): 109 s on 16 vCPUs (AMD EPYC).", "all-electron r²SCAN single points without spin in PySCF, of the pair and its atoms (2 atoms): 68 s on 16 vCPUs (AMD EPYC)."]}